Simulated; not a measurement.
{"formula": "CrNiIr2", "space_group": "I4/mmm", "property": "Mössbauer parameters", "of": {"nucleus": "193Ir"}, "method": {"name": "r²SCAN", "program": "dft", "known_error": "These runs use the DFT code's usual PAW data, as the ground state did."}, "notes": ["The hyperfine field rests on the calculated magnetic order, leaves out its orbital and dipolar parts, which can be as large, and isn't given as a value. It has hardly been tested at this nucleus, and may be several times off.", "Spin–orbit coupling is left out, which can move the gradients at and beside Ir. In our tests it moved some heavy elements' by next to nothing, and Bi's in Bi₂Se₃ by over half.", "The gradients are those of the magnetic state, whose order, uneven filling of the orbitals or slight distortion can give a site a gradient or an asymmetry that the structure's symmetry forbids.", "The remaining notes are on the crystal's structure and ground state.", "r²SCAN puts the magnetic metals Cr, Fe and Co too low in energy beside many of their compounds, so one that has been made can seem unstable, most of all where that element is among its competing phases.", "r²SCAN can give a metal moments that are too large, or that the real one lacks, and can choose the wrong order."], "caution": "The crystal's structure or ground state is in some doubt; see the notes after the results.", "structure": {"cell": {"a": 3.779, "c": 7.27}, "sites": [["Cr", "2a", 0, 0, 0], ["Ni", "2b", 0, 0, 0.5], ["Ir", "4d", 0, 0.5, 0.25]], "relaxed_in": "r²SCAN", "starting_structure": "a calculated one from the Alexandria database"}, "values": {"sites": {"Ir": {"isomer_shift_mm_per_s": 0.99, "quadrupole_splitting_mm_per_s": 2.1, "Vzz_1e21_V_per_m2": 13.6, "asymmetry": 0, "Vzz_axis": "along c", "contact_hyperfine_field_T": null}}}, "ground_state": {"method": "r²SCAN", "program": "dft", "energy_above_hull_meV_per_atom": 79, "magnetic_order": "ferrimagnetic", "kind_of_order_is_decided_in_this_method": false}, "notes_on_the_results": {"notes": ["The parameters are for atoms at rest. Velocities are for the γ ray of 73 keV. The splitting has the sign of eQVzz, for the ground level's tabulated quadrupole moment Q of +751 mb (Stone, IAEA, INDC(NDS)-0833, 2021).", "At Ir the calculation gives a contact hyperfine field of −58.8 T, counted as positive along the crystal's net spin moment.", "By Löwdin's projections in the DFT code, Ir's d orbitals hold 7.95 electrons, and dxy + dx²−y² − (dxz + dyz)/2 − dz² is −0.10, with z along the axis of Vzz. These counts move charge from anions to cations, so they compare only between sites with like neighbours, and to about 0.03 electron. A positive imbalance makes Vzz more positive, but uneven p orbitals, which aren't counted, often outweigh it.", "The isomer shift is against Ir metal, from the density at the nucleus by a straight line that is fitted to the measured shifts of 7 sites. So few sites make the known error itself unsure, and five of them are complex ions, which we calculated in salts of our own choice.", "The remaining notes are on the crystal's structure and ground state.", "The magnetic order is undecided, since the lowest states are too close to rank with confidence."]}, "run_times": {"this_property": ["r²SCAN single point with electric field gradients (4 atoms, 21,296 k-points, spin-polarised): 1.8 min on 16 vCPUs (Intel Xeon).", "r²SCAN single point with electric field gradients on a coarser k-mesh as a check (4 atoms, 7,776 k-points, spin-polarised): 2.0 min on 4 vCPUs (Intel Xeon).", "r²SCAN single point (4 atoms, 3,888 k-points, spin-polarised): 1.9 min on 4 vCPUs (Intel Xeon).", "Together these used 44 vCPU-minutes."]}}